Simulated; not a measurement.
{"formula": "Sr3In3Sn8", "space_group": "Immm", "property": "orbital make-up of the electronic states", "method": {"name": "r²SCAN, with Löwdin's projections of the states", "program": "our DFT code", "known_error": "In our tests on 61 crystals, our DFT code and VASP agreed within 0.05 eV on a centre and 1 point on a share nine times in ten, but another choice of orbitals often changes a share by 10 to 60% of itself, and typically moves a centre by 0.1 eV, or by 0.3 for an early metal's d and 0.7 for a metal's p."}, "notes": ["Our DFT code projects the states on free atoms' orbitals, made orthogonal by Löwdin's method, and our own script averages over energy, so counts and shares are approximate.", "A shell's centre is the mean energy of the middle 80% of its filled states, over all its element's atoms, and its marks are the means around their 10% and 90% points. Its count includes its share of the bonds, so a formally empty shell has one too.", "Energies are from the Fermi level, and states are counted down to −17 eV. A shell may have gaps between its marks, so its centre is a mean and needn't be a level. Weight in a distant band can pull a mark far out, and the centre too.", "Densities of states are of both spins, and are converged to about 5%, except beside narrow peaks and in dips. Those at the Fermi level are averaged over about 0.1 eV, so beside a steep edge they take in its tail.", "The rest of the states lies in shells that aren't named, such as most elements' outer s, or in no orbital, as between the atoms. Most metals' empty p shells aren't projected on, so their neighbours' counts and shares take in part of that weight.", "The empty d shell of Sr is projected on for the shares, and not for the counts.", "The d shell of Sr is wide enough to take in part of the neighbours' states, so its weight at the Fermi level can be too high.", "These states are calculated without spin–orbit coupling, which would split In 5p and Sn 5p.", "The remaining notes are on the crystal's structure and ground state.", "r²SCAN puts grey tin, the reference for Sn, about 0.1 eV per atom too far below white tin, the metal (against the real difference in Mehl et al., arXiv:2010.07168). So a metal's formation energy can be about 0.1 eV too high for each Sn atom, as our fit to measured intermetallics also finds, with a wide scatter. That changes its energy above the hull only where elemental Sn is a competing phase."], "values": {"filled_shells": {"In 5s": {"electrons_per_atom": 1.4, "centre_eV": -4.8, "lower_mark_eV": -8.7, "upper_mark_eV": -1.0}, "In 5p": {"electrons_per_atom": 1.9, "centre_eV": -3.5, "lower_mark_eV": -8.5, "upper_mark_eV": -0.6}, "Sn 5s": {"electrons_per_atom": 1.6, "centre_eV": -7.04, "lower_mark_eV": -9.8, "upper_mark_eV": -1.9}, "Sn 5p": {"electrons_per_atom": 2.7, "centre_eV": -2.96, "lower_mark_eV": -7.3, "upper_mark_eV": -0.6}}, "states_at_the_fermi_level_per_eV_per_atom": 0.46, "mean_states_per_eV_per_atom_in_ranges_from_the_fermi_level": {"−1.5 to 0 eV": 0.44, "−0.3 to 0 eV": 0.43, "0 to 0.3 eV": 0.44, "0 to 1.5 eV": 0.53}, "shares_at_the_fermi_level_percent": {"Sn 5p": 48, "Sr 4d": 16, "In 5p": 12, "Sn 5s": 11, "In 5s": 7, "the rest": 6}, "states_at_the_fermi_level_per_eV_per_atom_of_its_element": {"Sr 4d": 0.34, "In 5s": 0.15, "In 5p": 0.25, "Sn 5s": 0.092, "Sn 5p": 0.39}}, "structure": {"cell": {"a": 5.391, "b": 11.424, "c": 13.712}, "sites": [["Sr", "2a", 0, 0, 0], ["Sr", "4i", 0, 0, 0.2992], ["In", "2d", 0.5, 0, 0.5], ["In", "4h", 0, 0.1758, 0.5], ["Sn", "8l", 0, 0.2726, 0.1406], ["Sn", "8l", 0, 0.3661, 0.3466]], "relaxed_in": "r²SCAN", "starting_structure": "a calculated one from the Alexandria database"}, "ground_state": {"method": "r²SCAN", "program": "our DFT code", "energy_above_hull_meV_per_atom": 118, "magnetic_order": "none"}, "notes_on_the_results": {"notes": ["Within 1.5 eV of the Fermi level the density of states, per eV and atom and averaged over about 0.1 eV, is highest (0.64) at +0.90 eV. Within 1.5 eV of the Fermi level it is lowest (0.38) at the lower end of that range."]}, "run_times": {"this_property": ["Our DFT code, r²SCAN single point with density of states, 2 runs (14 atoms, 7×7×7 k-mesh, 14×14×14 k-mesh for the density of states): 2.1 min each on 16 vCPUs (Intel Xeon).", "Of these, the runs added for the analysis of the shells (methods run: r²SCAN) used 33 vCPU-minutes.", "Of these, the runs added for the analysis of the Fermi level (methods run: r²SCAN) used 34 vCPU-minutes.", "A calculation may also rest on runs that weren't added for it."]}}